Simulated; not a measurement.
{"formula": "ZrNi2Ga3", "space_group": "P6/mmm", "property": "Bader charges", "method": {"name": "r²SCAN, with Bader's analysis of the density", "program": "our DFT code", "known_error": "In our tests on over 100 crystals, our DFT code's and VASP's mean charges of an element differed by 0.01 e in the median, and by about 0.3 e at most, in perchlorates, where our DFT code's match a calculation with all the electrons."}, "notes": ["A Bader charge is not an oxidation state: in a salt it's usually smaller, and in an alloy it also counts how the atoms share the space.", "Our own script averages the atoms' charges, and gives any maximum of the density on a bond between two like atoms of a non-metal or metalloid to those atoms.", "Electrons between the atoms, as in an electride, count as an atom's unless the density has a maximum there."], "values": {"mean_charges_e": {"Zr": 1.6, "Ni": -0.61, "Ga": -0.13}, "mean_basin_volumes_Å3": {"Zr": 15.4, "Ni": 13.5, "Ga": 14.6}}, "structure": {"cell": {"a": 5.046, "c": 3.911}, "sites": [["Zr", "1a", 0, 0, 0], ["Ni", "2c", "1/3", "2/3", 0], ["Ga", "3g", 0.5, 0, 0.5]], "relaxed_in": "r²SCAN", "starting_structure": "a calculated one from the Alexandria database"}, "ground_state": {"method": "r²SCAN", "program": "our DFT code", "energy_above_hull_meV_per_atom": 54, "magnetic_order": "none"}, "run_times": {"this_property": ["Our DFT code, r²SCAN single point with Bader charges (6 atoms, 1,300 k-points): 17 s on 4 vCPUs (AMD EPYC)."]}}